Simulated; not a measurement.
{"formula": "Tl4Pr3DyS8", "space_group": "R-3m", "property": "orbital make-up of the electronic states", "method": {"name": "r²SCAN+rVV10, with Löwdin's projections of the states", "program": "our DFT code", "known_error": "In our tests on 61 crystals, our DFT code and VASP agreed within 0.05 eV on a centre and 1 point on a share nine times in ten, but another choice of orbitals often changes a share by 10 to 60% of itself, and typically moves a centre by 0.1 eV, or by 0.3 for an early metal's d and 0.7 for a metal's p."}, "notes": ["Our DFT code projects the states on free atoms' orbitals, made orthogonal by Löwdin's method, and our own script averages over energy, so counts and shares are approximate.", "A shell's centre is the mean energy of the middle 80% of its filled states, over all its element's atoms, and its marks are the means around their 10% and 90% points. Its count includes its share of the bonds, so a formally empty shell has one too.", "Energies are from the valence-band top, and states are counted down to −17 eV. A shell may have gaps between its marks, so its centre is a mean and needn't be a level. Weight in a distant band can pull a mark far out, and the centre too.", "The shares of the highest filled and the lowest empty state are means over any states that are degenerate with them. Those within 0.3 eV can differ, since a flatter band nearby can outweigh that state.", "The rest of the states lies in shells that aren't named, such as most elements' outer s, or in no orbital, as between the atoms. Most metals' empty p shells aren't projected on, so their neighbours' counts and shares take in part of that weight.", "The d shells of Pr and Dy are wide enough to take in part of the neighbours' states, so their weight in the filled states can be too high.", "These states are calculated without spin–orbit coupling, which would split Tl 6p.", "The remaining notes are on the crystal's structure and ground state.", "Pr and Dy are calculated as trivalent, with their 4f electrons held in the core, so those moments and levels are left out. Their PAW files are pslibrary's, regenerated with an added f projector that was set by agreement with VASP.", "The gap in r²SCAN+rVV10 is typically 20 to 30% too narrow, by our tests.", "The ground state's values with spin–orbit coupling are our DFT code's without it, plus the changes that VASP finds in r²SCAN, since our DFT code can't add it with our PAW files that hold 4f electrons in the core."], "values": {"filled_shells": {"Tl 6s": {"electrons_per_atom": 1.9, "centre_eV": -4.5, "lower_mark_eV": -6.0, "upper_mark_eV": -1.2}, "Tl 6p": {"electrons_per_atom": 0.9, "centre_eV": null, "lower_mark_eV": null, "upper_mark_eV": -2.0}, "Pr 5d": {"electrons_per_atom": 1.8, "centre_eV": null, "lower_mark_eV": null, "upper_mark_eV": -1.6}, "Dy 5d": {"electrons_per_atom": 1.8, "centre_eV": null, "lower_mark_eV": null, "upper_mark_eV": -1.6}, "S 3p": {"electrons_per_atom": 4.7, "centre_eV": -2.43, "lower_mark_eV": -4.0, "upper_mark_eV": -1.3}}, "shares_within_0.3_eV_of_the_valence_band_top_percent": {"S 3p": 75, "Tl 6s": 21, "Pr 5d": 1, "Tl 6p": 1, "the rest": 2}, "shares_within_0.3_eV_of_the_conduction_band_bottom_percent": {"Pr 5d": 61, "Dy 5d": 13, "S 3p": 13, "Tl 6p": 3, "the rest": 9}, "shares_of_the_highest_filled_state_percent": {"S 3p": 77, "Tl 6s": 21, "the rest": 2}, "shares_of_the_lowest_empty_state_percent": {"Pr 5d": 59, "Dy 5d": 19, "S 3p": 12, "the rest": 10}}, "structure": {"cell": {"a": 8.268, "c": 22.296}, "sites": [["Tl", "3a", 0, 0, 0], ["Tl", "9e", 0.5, 0, 0], ["Pr", "9d", 0.5, 0, 0.5], ["Dy", "3b", 0, 0, 0.5], ["S", "6c", 0, 0, 0.2368], ["S", "18h", 0.1615, 0.8385, 0.5685]], "relaxed_in": "r²SCAN+rVV10", "starting_structure": "a calculated one from the Alexandria database"}, "ground_state": {"method": "r²SCAN+rVV10", "program": "our DFT code", "energy_above_hull_meV_per_atom": 6, "magnetic_order_without_4f_moments": "none"}, "notes_on_the_results": {"notes": ["Part of Tl 6p lies far down, among the s bands, which pull its lower mark down to −12.2 eV, and can pull its centre too, which comes out at −4.61 eV, so neither is given as a value.", "Part of Pr 5d lies far down, among the s bands, which pull its lower mark down to −11.4 eV, and can pull its centre too, which comes out at −3.61 eV, so neither is given as a value.", "Part of Dy 5d lies far down, among the s bands, which pull its lower mark down to −12.0 eV, and can pull its centre too, which comes out at −3.73 eV, so neither is given as a value."]}, "run_times": {"this_property": ["Our DFT code, r²SCAN+rVV10 single point with density of states (16 atoms, 4×4×4 k-mesh, 8×8×8 k-mesh for the density of states): 31 s on 16 vCPUs (Intel Xeon)."]}}